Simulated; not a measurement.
{"formula": "CsRbK2OI2", "space_group": "I4mm", "property": "band gap under pressure", "method": {"name": "r²SCAN+rVV10, from cells of slightly less and more volume with the shape and atoms relaxed, at 0 K", "program": "dft", "known_error": "In our tests of r²SCAN on nine mostly stiff crystals without moments, the gap's dE/d ln V was on average 1.0 eV from the measured one and its dE/dP 7 meV per GPa, though a soft crystal's error per GPa can be many times that."}, "notes": ["The slopes leave out spin–orbit coupling, which can change them.", "The remaining notes are on the crystal's structure and ground state.", "The gap in r²SCAN+rVV10 is typically 20 to 30% too narrow, by our tests."], "values": {"gap_slope_with_pressure_meV_per_GPa": 102, "gap_slope_with_log_volume_eV": -1.6, "least_direct_gap_slope_with_log_volume_eV": -1.6, "hydrostatic_bulk_modulus_GPa": 15.7}, "structure": {"cell": {"a": 5.37, "c": 18.203}, "sites": [["Cs", "2a", 0, 0, 0], ["Rb", "2a", 0, 0, 0.2987], ["K", "4b", 0, 0.5, 0.1503], ["O", "2a", 0, 0, 0.1515], ["I", "2a", 0, 0, 0.5114], ["I", "2a", 0, 0, 0.7851]], "relaxed_in": "r²SCAN+rVV10", "starting_structure": "a calculated one from the Open Quantum Materials Database"}, "ground_state": {"method": "r²SCAN+rVV10", "program": "dft", "energy_above_hull_meV_per_atom": 3, "band_gap_eV": 1.76, "band_gap_with_spin_orbit_eV": 1.75, "magnetic_order": "none"}, "notes_on_the_results": {"notes": ["With 2% less and more volume (steps of 0.02 in ln V), and the shape and atoms relaxed, the pressure changes by +0.33 and −0.29 GPa, which is a bulk modulus of 15.7 GPa. Each 1% of volume changes a by 0.30% and c by 0.41%.", "The r²SCAN+rVV10 gap changes by +33 meV when squeezed and by −31 meV when stretched, so dE/d ln V is −1.60 eV and dE/dP is 102.2 meV per GPa.", "The gap stays direct, so the least direct gap has nearly the same slope."]}, "run_times": {"this_property": ["r²SCAN+rVV10 relaxation in a fixed cell, 5 runs (7 atoms, 147 k-points): from 6 s (2 steps) to 12 s (4 steps) on 16 vCPUs, summing to 47 s.", "r²SCAN+rVV10 single point with band energies, 3 runs (7 atoms, 36 k-points): from 12 s (bands at 17 k-points) to 12 s (bands at 20 k-points) on 4 vCPUs (Intel Xeon), summing to 36 s.", "Together these used 15 vCPU-minutes."]}}